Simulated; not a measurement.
{"formula": "PbVO3Cl", "space_group": "Pnma", "property": "phonon spectrum", "method": {"name": "harmonic phonons by finite displacements in r²SCAN+rVV10", "program": "The DFT code for the forces and phonopy 4.13 for the interpolation, with our own scripts for the force constants and sums", "known_error": "In our tests of r²SCAN on insulators without moments, the highest optical frequency at Γ, without any longitudinal shift, was typically 1.3% from the measured one (91 crystals) and the entropy at 298 K 1.2% (62), with nine in ten within about 6 and 4%, but one soft polar mode was 30% too low."}, "notes": ["The force constants are from frozen waves at 8 distinct wavevectors, on a superlattice that is at least 10 Å across.", "The LO–TO splitting is from Born charges and ε∞ found by perturbation theory with r²SCAN.", "The optical frequencies at Γ are without the shift of the longitudinal modes.", "The sums over the modes are given whether or not the crystal survives to each temperature, and leave out anharmonicity and thermal expansion.", "An instability between the calculated wavevectors could be missed, as could a weak one to a uniform strain.", "The Debye temperature is that of a Debye spectrum with the same mean frequency, and can lie far from the usual one, which rests on the sound waves.", "The dispersion's lines are in the reciprocal axes of the conventional cell, and run from Γ up to the wave that doubles the primitive cell. A point with * is interpolated, which is least sure for the lowest branches, and can make a real mode imaginary. At ζ = 0 the longitudinal modes have their shift for that direction.", "Wavevectors q are in the reciprocal axes of the conventional cell.", "The vibrations are calculated without spin–orbit coupling, which can shift them with such heavy atoms.", "The remaining notes are on the crystal's structure and ground state.", "In our tests on thirteen oxides of pentavalent V, the gap in r²SCAN was from 13% narrower than the measured one to 30% wider, and more often wider."], "caution": "Some of these results are doubtful; see the notes after them.", "values": {"has_imaginary_modes": false, "highest_frequency_cm-1": 1012, "optical_frequencies_at_gamma_cm-1": [19, 39, 40, 41, 52, 55, 64, 66, 67, 80, 82, 87, 99, 112, 113, 125, 126, 133, 139, 148, 148, 149, 150, 156, 159, 170, 183, 184, 185, 186, 187, 188, 190, 195, 196, 254, 258, 269, 270, 272, 279, 312, 313, 344, 358, 358, 361, 398, 405, 405, 412, 483, 483, 500, 506, 541, 543, 598, 618, 677, 683, 700, 703, 753, 765, 967, 983, 988, 994], "highest_longitudinal_frequency_at_gamma_cm-1": 1012, "frequencies_at_zone_boundary_cm-1": {"q = (1/2, 0, 0)": [13, 13, 26, 26, 40, 40, 48, 48, 63, 63, 72, 72, 76, 76, 88, 88, 121, 121, 132, 132, 137, 137, 150, 150, 151, 151, 164, 164, 170, 170, 186, 186, 188, 188, 191, 191, 203, 203, 256, 256, 269, 269, 275, 275, 312, 312, 350, 350, 360, 360, 405, 405, 407, 407, 483, 483, 503, 503, 542, 542, 620, 620, 680, 680, 701, 701, 767, 767, 985, 985, 992, 992], "q = (1/2, 0, 1/2)": [33, 33, 40, 40, 45, 45, 48, 48, 74, 74, 84, 84, 86, 86, 87, 87, 114, 114, 133, 133, 143, 143, 144, 144, 151, 151, 159, 159, 165, 165, 169, 169, 191, 191, 198, 198, 213, 213, 252, 252, 268, 268, 275, 275, 313, 313, 348, 348, 360, 360, 401, 401, 405, 405, 483, 483, 503, 503, 543, 543, 627, 627, 680, 680, 710, 710, 753, 753, 980, 980, 1004, 1004], "q = (0, 0, 1/2)": [34, 34, 40, 40, 40, 40, 46, 46, 77, 77, 82, 82, 83, 83, 88, 88, 122, 122, 130, 130, 142, 142, 145, 145, 157, 157, 160, 160, 167, 167, 167, 167, 187, 187, 196, 196, 213, 213, 252, 252, 268, 268, 275, 275, 313, 313, 348, 348, 360, 360, 401, 401, 405, 405, 483, 483, 503, 503, 543, 543, 631, 631, 680, 680, 710, 710, 752, 752, 977, 977, 1006, 1006], "q = (0, 1/2, 1/2)": [36, 36, 45, 45, 50, 50, 57, 57, 70, 70, 84, 84, 99, 99, 102, 102, 121, 121, 125, 125, 138, 138, 146, 146, 164, 164, 167, 167, 201, 201, 201, 201, 212, 212, 225, 225, 257, 257, 257, 257, 298, 298, 300, 300, 311, 311, 314, 314, 407, 407, 410, 410, 486, 486, 487, 487, 524, 524, 539, 539, 679, 679, 689, 689, 694, 694, 695, 695, 977, 977, 985, 985], "q = (1/2, 1/2, 1/2)": [41, 41, 41, 41, 53, 53, 53, 53, 79, 79, 79, 79, 103, 103, 103, 103, 119, 119, 119, 119, 143, 143, 143, 143, 167, 167, 167, 167, 200, 200, 200, 200, 220, 220, 220, 220, 257, 257, 257, 257, 300, 300, 300, 300, 312, 312, 312, 312, 409, 409, 409, 409, 487, 487, 487, 487, 531, 531, 531, 531, 684, 684, 684, 684, 694, 694, 694, 694, 981, 981, 981, 981], "q = (0, 1/2, 0)": [42, 42, 43, 43, 47, 47, 51, 51, 75, 75, 85, 85, 97, 97, 102, 102, 127, 127, 127, 127, 138, 138, 139, 139, 166, 166, 167, 167, 198, 198, 200, 200, 209, 209, 216, 216, 253, 253, 258, 258, 300, 300, 302, 302, 315, 315, 320, 320, 406, 406, 411, 411, 487, 487, 487, 487, 525, 525, 531, 531, 681, 681, 683, 683, 701, 701, 725, 725, 973, 973, 978, 978], "q = (1/2, 1/2, 0)": [44, 44, 44, 44, 49, 49, 49, 49, 79, 79, 79, 79, 103, 103, 103, 103, 126, 126, 126, 126, 137, 137, 137, 137, 167, 167, 167, 167, 198, 198, 198, 198, 214, 214, 214, 214, 256, 256, 256, 256, 301, 301, 301, 301, 318, 318, 318, 318, 408, 408, 408, 408, 487, 487, 487, 487, 528, 528, 528, 528, 682, 682, 682, 682, 711, 711, 711, 711, 976, 976, 976, 976]}, "dispersion_cm-1": {"(ζ, 0, 0)": {"ζ = 0": [0, 0, 0, 19, 39, 40, 42, 52, 55, 64, 66, 67, 80, 82, 99, 99, 113, 125, 126, 132, 133, 148, 148, 149, 150, 151, 156, 159, 170, 183, 185, 186, 187, 188, 190, 195, 196, 205, 254, 258, 269, 270, 272, 279, 312, 313, 344, 358, 358, 361, 398, 405, 405, 415, 483, 483, 500, 506, 541, 543, 618, 622, 677, 683, 700, 703, 765, 769, 983, 988, 991, 994], "ζ = 1/4*": [7, 14, 17, 28, 36, 40, 40, 54, 57, 66, 67, 69, 79, 79, 93, 94, 115, 126, 128, 132, 134, 143, 149, 150, 150, 151, 159, 162, 169, 179, 186, 186, 187, 189, 189, 193, 199, 205, 255, 258, 269, 269, 273, 278, 312, 313, 346, 356, 359, 361, 401, 405, 405, 413, 483, 483, 501, 505, 541, 543, 618, 621, 678, 682, 700, 702, 766, 768, 983, 987, 991, 993], "ζ = 1/2": [13, 13, 26, 26, 40, 40, 48, 48, 63, 63, 72, 72, 76, 76, 88, 88, 121, 121, 132, 132, 137, 137, 150, 150, 151, 151, 164, 164, 170, 170, 186, 186, 188, 188, 191, 191, 203, 203, 256, 256, 269, 269, 275, 275, 312, 312, 350, 350, 360, 360, 405, 405, 407, 407, 483, 483, 503, 503, 542, 542, 620, 620, 680, 680, 701, 701, 767, 767, 985, 985, 992, 992]}, "(0, ζ, 0)": {"ζ = 0": [0, 0, 0, 19, 39, 40, 41, 52, 55, 66, 67, 80, 82, 83, 87, 99, 112, 113, 125, 126, 133, 139, 148, 148, 149, 154, 156, 159, 170, 183, 184, 185, 186, 187, 188, 194, 195, 196, 254, 258, 269, 270, 272, 279, 312, 344, 358, 358, 361, 398, 405, 405, 412, 435, 483, 483, 500, 541, 543, 598, 618, 666, 677, 683, 700, 703, 753, 765, 967, 983, 988, 994], "ζ = 1/4*": [25, 28, 42, 43, 44, 46, 49, 59, 59, 70, 71, 87, 89, 89, 105, 110, 110, 116, 126, 134, 138, 139, 146, 152, 165, 169, 169, 173, 175, 182, 189, 196, 197, 201, 205, 205, 209, 211, 253, 256, 258, 264, 284, 288, 331, 342, 369, 377, 380, 381, 414, 415, 440, 465, 480, 480, 514, 521, 577, 579, 594, 678, 680, 682, 693, 698, 749, 757, 968, 978, 983, 988], "ζ = 1/2": [42, 42, 43, 43, 47, 47, 51, 51, 75, 75, 85, 85, 97, 97, 102, 102, 127, 127, 127, 127, 138, 138, 139, 139, 166, 166, 167, 167, 198, 198, 200, 200, 209, 209, 216, 216, 253, 253, 258, 258, 300, 300, 302, 302, 315, 315, 320, 320, 406, 406, 411, 411, 487, 487, 487, 487, 525, 525, 531, 531, 681, 681, 683, 683, 701, 701, 725, 725, 973, 973, 978, 978]}, "(0, 0, ζ)": {"ζ = 0": [0, 0, 0, 19, 39, 40, 41, 52, 57, 64, 66, 67, 82, 87, 99, 102, 112, 125, 126, 133, 139, 148, 148, 149, 150, 156, 159, 170, 170, 183, 184, 185, 186, 187, 188, 190, 195, 196, 254, 258, 269, 270, 273, 279, 312, 313, 344, 358, 358, 361, 398, 405, 405, 412, 483, 483, 500, 506, 541, 543, 598, 664, 677, 683, 700, 703, 753, 767, 967, 988, 994, 1012], "ζ = 1/4*": [21, 25, 28, 39, 39, 40, 43, 49, 65, 70, 70, 73, 85, 86, 94, 94, 117, 124, 124, 137, 141, 142, 148, 148, 153, 159, 160, 162, 166, 169, 173, 178, 185, 188, 195, 197, 204, 206, 253, 256, 266, 269, 275, 278, 312, 313, 345, 354, 359, 361, 398, 405, 405, 408, 483, 483, 501, 505, 542, 543, 609, 653, 678, 682, 705, 706, 751, 761, 969, 985, 999, 1010], "ζ = 1/2": [34, 34, 40, 40, 40, 40, 46, 46, 77, 77, 82, 82, 83, 83, 88, 88, 122, 122, 130, 130, 142, 142, 145, 145, 157, 157, 160, 160, 167, 167, 167, 167, 187, 187, 196, 196, 213, 213, 252, 252, 268, 268, 275, 275, 313, 313, 348, 348, 360, 360, 401, 401, 405, 405, 483, 483, 503, 503, 543, 543, 631, 631, 680, 680, 710, 710, 752, 752, 977, 977, 1006, 1006]}}, "density_of_states": {"bin_width_cm-1": 100, "percent_of_modes": [20, 27, 14, 9, 8, 6, 7, 4, 0, 5, 0]}, "mean_frequency_cm-1": 316, "mean_frequency_by_element_cm-1": {"Pb": 62, "V": 368, "O": 434, "Cl": 167}, "debye_temperature_of_the_mean_frequency_K": 607, "widest_gap_cm-1": 198, "branch_groups": [{"branches": 68, "range_cm-1": [0, 769], "kinetic_energy_percent": {"O": 49, "Cl": 18, "Pb": 18, "V": 16}}, {"branches": 4, "range_cm-1": [967, 1012], "kinetic_energy_percent": {"O": 73, "V": 26}}], "zero_point_energy_meV_per_atom": 58.8, "vibrational_free_energy_meV_per_atom": {"50 K": 58, "100 K": 55, "200 K": 39, "298 K": 16, "600 K": -94, "1000 K": -295}, "vibrational_entropy_J_per_K_mol_atoms": {"50 K": 3.9, "100 K": 9.6, "200 K": 19.4, "298 K": 26.7, "600 K": 41.9, "1000 K": 54.1}, "isochoric_heat_capacity_J_per_K_mol_atoms": {"50 K": 5.8, "100 K": 11.1, "200 K": 16.9, "298 K": 19.8, "600 K": 23.2, "1000 K": 24.3}, "isochoric_specific_heat_at_298_K_J_per_g_K": 0.349, "mean_on_site_force_constant_N_per_m": {"Pb": 64, "V": 620, "O": 237, "Cl": 63}, "rms_displacement_along_one_axis_at_298_K_Å": {"Pb": 0.125, "V": 0.087, "O": 0.109, "Cl": 0.113}, "rms_displacement_along_one_axis_at_0_K_Å": {"Pb": 0.04, "V": 0.041, "O": 0.062, "Cl": 0.057}, "rms_displacement_by_axis_at_298_K_Å": {"Pb": {"a": 0.112, "b": 0.135, "c": 0.128}, "V": {"a": 0.097, "b": 0.074, "c": 0.09}, "O": {"a": 0.116, "b": 0.103, "c": 0.108}, "Cl": {"a": 0.108, "b": 0.101, "c": 0.127}}}, "structure": {"cell": {"a": 10.026, "b": 5.247, "c": 7.093}, "sites": [["Pb", "4c", 0.1743, 0.25, 0.1051], ["V", "4c", 0.0287, 0.25, 0.5684], ["O", "4c", 0.1405, 0.25, 0.7313], ["O", "8d", 0.0894, 0.0061, 0.3875], ["Cl", "4c", 0.3951, 0.25, 0.4461]], "relaxed_in": "r²SCAN+rVV10", "starting_structure": "a calculated one from the Materials Project"}, "ground_state": {"method": "r²SCAN+rVV10", "program": "dft", "energy_above_hull_meV_per_atom": 0, "magnetic_order": "none"}, "notes_on_the_results": {"notes": ["The zone's boundary is listed only where a wave doubles the cell. The softest mode there has 67% of its kinetic energy on Pb, 12% on V and 12% on O, and moves the atoms mostly along b.", "The displacements are rough, since they rest on long waves that slide layers, chains or molecules past one another."]}, "run_times": {"this_property": ["r²SCAN+rVV10 single point, 94 runs: from 14 s (24 atoms, 96 k-points) to 93 s (48 atoms, 48 k-points) on 16 vCPUs, summing to 75 min.", "r²SCAN DFPT permittivity and Born charges with their ground state (24 atoms, 54 k-points, further k-points of its own for the field's response): 15 s on 16 vCPUs (Intel Xeon).", "phonopy, phonon spectrum and thermal properties from given force constants (24 atoms): 9 s on 4 vCPUs (Intel Xeon).", "phonopy, phonon density of states from given force constants (24 atoms): 2 s on 4 vCPUs (Intel Xeon).", "phonopy, phonon dispersion from given force constants (24 atoms): 2 s on 4 vCPUs (Intel Xeon).", "Together these used 20 vCPU-hours."]}}